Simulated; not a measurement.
{"material": "Pd(111) on InTaO₄(010) (wolframite structure)", "family": "metal films on oxides and halides", "design": {"metal": "Pd(111)", "substrate": "InTaO4(010)"}, "interface": "Pd(111) on InTaO₄(010) (wolframite structure)", "metal_structure": "fcc", "model": "A clean film on a clean face, at 0 K. It is strained to a common cell with at least six of its atoms to a layer, and never to a smaller one or a multiple of that, even where the two lattices match, so it usually meets the face at many different sites. The work of adhesion is the work to part them, or twice the metal's surface energy if that is less. The contact angle follows from it by the Young–Dupré equation.", "method": "r²SCAN+rVV10 with PAW at 450 eV, in the DFT code. The learned potential PET-MAD searched for the face's reconstruction and the film's placing, and DFT relaxed the lowest that it found, with the ceramic's lower half held and the film's outer layers rigid. There is no dipole correction. Each material's crystal and surface energy, and an insulator's band edges, were calculated once beforehand, and aren't among this design's timed runs.", "check_against_measurements": {"summary": "The work of adhesion was compared with published wetting, mostly read at second hand (Harding 1970, Ogino 1973, Li 1992, Gladkikh 2015, and others). Nearly all is of liquid drops, whose works were divided by 0.78, the median ratio of the liquids' measured tensions to the calculated surface energies. On 46 pairs, changes were 0.73 J/m² off, against 0.84 for predicting none, but changes of substrate alone were no better than predicting none, and Fe, Co and Ni on silica came out about 1 J/m² too low. So the least change is supported only for a change of metal. A single contact angle, fitted to all pairs, does better, at 0.60. Pairs that reacted in the laboratory were left out, though some are allowed here, such as Ti on MgO. The angle was not scored, and the height and the barrier are unchecked. Three pairs that were found later, on Y₂O₃ and BaTiO₃, were missed by 0.4 to 0.6 J/m², and leave those figures nearly as they are. Only 16 of the listed crystals were compared, so the rest are unchecked, as are films of Sb, Bi and compounds.", "properties": {"work of adhesion": {"bar": "missed, with an error in a change of 0.73 J/m² where at most 0.45 was allowed, and 73% of signs right where 80% were needed", "least_change_taken_as_resolved": "0.8 J/m²"}}, "failed": {"a work of adhesion's change between two substrates": "an error in a change of 0.68 J/m², against a bar of 0.45 and 0.60 for predicting no change"}}, "warnings": ["There is no Hubbard U, and no spin unless the metal is a magnet, so electrons that pass to the oxide's cations are poorly described."], "work_of_adhesion_J_per_m2": 1.35, "work_to_part_J_per_m2": 1.35, "work_to_part_before_sides_relax_J_per_m2": 1.65, "work_to_part_by_PET_MAD_J_per_m2": 0.99, "given_back_as_sides_relax_J_per_m2": {"film": 0.03, "ceramic": 0.28}, "contact_angle_degrees": 107, "metal_surface_energy_J_per_m2": 1.89, "ceramic_surface_energy_mean_of_both_faces_J_per_m2": 1.17, "first_layer_above_highest_ceramic_atom_angstrom": 2.05, "first_layer_to_nearest_ceramic_atom": {"Pd–O": {"least_angstrom": 2.17, "mean_angstrom": 2.56, "film_atoms": 15, "film_atoms_near_the_least": 8, "near_means_within_angstrom": 0.35}, "Pd–In": {"least_angstrom": 2.59, "mean_angstrom": 3.12, "film_atoms": 15, "film_atoms_near_the_least": 7, "near_means_within_angstrom": 0.35}, "Pd–Ta": {"least_angstrom": 3.39, "mean_angstrom": 3.88, "film_atoms": 15, "film_atoms_near_the_least": 6, "near_means_within_angstrom": 0.35}}, "in_the_top_angstrom_of_a_cell_of_the_bare_face": "2 O and 1 In", "area_angstrom2": 99.6, "film_principal_strains": [0.0404, -0.0269], "angle_as_laid_between_film_shortest_in_plane_bond_and_face_shortest_repeat_degrees": 14.8, "k_mesh": [3, 3, 1], "electron_barrier_with_HSE06_edges_eV": 2.39, "ceramic_HSE06_gap_on_its_mesh_eV": 5.46, "barrier_range_over_the_middle_atoms_eV": 0.12, "barrier_definition": "The bulk's HSE06 conduction edge, lined up on the electrostatic potential at the slab's middle atoms, less the slab's r²SCAN+rVV10 Fermi level. The range is the span of those atoms' line-ups. That span is between single sites of a thin, relaxed slab, and isn't the mean's error. In 173 test designs the innermost atoms alone moved the mean by at most about 0.25 eV.", "bulk_HSE06_and_r2SCAN_edges_seconds_on_16_CPUs": 35, "crystals": ["InTaO₄ is indexed in P2/c, with a = 4.831 Å, b = 5.777 Å, c = 5.155 Å, β = 91.3°, as DFT relaxed it. It started from the Crystallography Open Database's entry 4329321, which PET-MAD relaxed first."], "structure_relaxed_by_PET_MAD": {"cell_angstrom": [[-0.219, 9.66, 0.0], [-10.31, 0.0, 0.0], [0.0, 0.0, 30.054]], "elements": ["O", "O", "O", "O", "O", "O", "O", "O", "In", "In", "In", "In", "Ta", "Ta", "Ta", "Ta", "O", "O", "O", "O", "O", "O", "O", "O", "O", "O", "O", "O", "O", "O", "O", "O", "Ta", "Ta", "Ta", "Ta", "In", "In", "In", "In", "O", "O", "O", "O", "O", "O", "O", "O", "O", "O", "O", "O", "O", "O", "O", "O", "In", "In", "In", "In", "Ta", "Ta", "Ta", "Ta", "O", "O", "O", "O", "O", "O", "O", "O", "O", "O", "O", "O", "O", "O", "O", "O", "Ta", "Ta", "Ta", "Ta", "In", "In", "In", "In", "O", "O", "O", "O", "O", "O", "O", "O", "Pd", "Pd", "Pd", "Pd", "Pd", "Pd", "Pd", "Pd", "Pd", "Pd", "Pd", "Pd", "Pd", "Pd", "Pd", "Pd", "Pd", "Pd", "Pd", "Pd", "Pd", "Pd", "Pd", "Pd", "Pd", "Pd", "Pd", "Pd", "Pd", "Pd", "Pd", "Pd", "Pd", "Pd", "Pd", "Pd", "Pd", "Pd", "Pd", "Pd", "Pd", "Pd", "Pd", "Pd", "Pd", "Pd", "Pd", "Pd", "Pd", "Pd", "Pd", "Pd", "Pd", "Pd", "Pd", "Pd", "Pd", "Pd", "Pd", "Pd"], "positions_angstrom": [[-2.293, 1.256, 5.5], [-7.448, 1.256, 5.5], [-2.403, 6.086, 5.5], [-7.558, 6.086, 5.5], [-0.39, 3.577, 5.501], [-5.544, 3.577, 5.501], [-0.499, 8.406, 5.501], [-5.654, 8.406, 5.501], [-3.864, 0.001, 6.025], [-9.018, 0.001, 6.025], [-3.973, 4.831, 6.025], [-9.128, 4.831, 6.025], [-1.342, 2.416, 6.626], [-6.496, 2.416, 6.626], [-1.451, 7.246, 6.626], [-6.606, 7.246, 6.626], [-4.913, 1.354, 7.151], [-10.067, 1.354, 7.151], [-5.022, 6.184, 7.151], [-10.177, 6.184, 7.151], [-2.926, 3.478, 7.151], [-8.081, 3.478, 7.151], [-3.035, 8.308, 7.151], [-8.19, 8.308, 7.151], [-0.385, 3.458, 8.292], [-5.54, 3.458, 8.292], [-0.495, 8.288, 8.292], [-5.65, 8.288, 8.292], [-2.3, 1.372, 8.292], [-7.455, 1.372, 8.292], [-2.409, 6.202, 8.292], [-7.564, 6.202, 8.292], [-3.92, 2.414, 8.741], [-9.075, 2.414, 8.741], [-4.03, 7.244, 8.741], [-9.184, 7.244, 8.741], [-1.508, 9.659, 9.555], [-6.662, 9.659, 9.555], [-1.398, 4.83, 9.555], [-6.553, 4.83, 9.555], [-3.17, 3.668, 9.925], [-8.324, 3.668, 9.925], [-3.279, 8.497, 9.925], [-8.434, 8.497, 9.925], [-4.672, 1.162, 9.925], [-9.827, 1.162, 9.925], [-4.782, 5.992, 9.925], [-9.936, 5.992, 9.925], [-2.08, 1.163, 11.299], [-7.245, 1.157, 11.312], [-2.214, 5.982, 11.29], [-7.365, 5.996, 11.31], [-0.588, 3.672, 11.297], [-5.744, 3.657, 11.316], [-0.719, 8.493, 11.292], [-5.861, 8.499, 11.31], [-4.074, 9.656, 11.621], [-9.252, 9.661, 11.618], [-3.974, 4.814, 11.629], [-9.13, 4.834, 11.629], [-1.335, 2.419, 12.493], [-6.48, 2.39, 12.504], [-1.47, 7.238, 12.484], [-6.626, 7.262, 12.497], [-4.84, 1.358, 12.907], [-9.985, 1.396, 12.91], [-5.011, 6.168, 12.901], [-10.139, 6.214, 12.907], [-2.975, 3.437, 12.922], [-8.102, 3.478, 12.91], [-3.13, 8.253, 12.909], [-8.268, 8.294, 12.898], [-0.387, 3.508, 14.091], [-5.53, 3.418, 14.16], [-0.56, 8.334, 14.058], [-5.702, 8.267, 14.134], [-2.241, 1.322, 14.077], [-7.414, 1.366, 14.133], [-2.412, 6.133, 14.08], [-7.591, 6.219, 14.144], [-3.886, 2.366, 14.508], [-9.058, 2.443, 14.471], [-4.053, 7.188, 14.465], [-9.23, 7.282, 14.485], [-1.291, -0.012, 15.376], [-6.444, -0.014, 15.426], [-1.402, 4.821, 15.394], [-6.564, 4.826, 15.315], [-3.018, 3.456, 15.78], [-8.254, 3.636, 15.704], [-3.214, 8.31, 15.716], [-8.525, 8.544, 15.686], [-4.584, 1.086, 15.693], [-9.898, 1.322, 15.722], [-4.848, 5.988, 15.692], [-10.115, 6.201, 15.751], [-9.853, 11.435, 17.809], [-8.991, 8.888, 17.797], [-8.476, 16.003, 17.83], [-7.828, 13.416, 17.789], [-12.602, 12.174, 17.81], [-11.81, 9.58, 17.939], [-11.001, 6.99, 17.78], [-10.574, 14.042, 17.848], [-15.385, 12.844, 17.868], [-14.621, 10.308, 17.806], [-13.771, 7.759, 17.779], [-13.286, 14.799, 17.828], [-7.073, 10.872, 17.832], [-16.556, 8.316, 17.826], [-16.041, 15.422, 17.776], [-9.321, 13.045, 20.077], [-8.592, 10.476, 20.075], [-7.797, 7.907, 20.094], [-7.25, 15.0, 20.017], [-12.085, 13.743, 20.092], [-11.361, 11.167, 20.088], [-10.553, 8.556, 20.078], [-10.032, 15.633, 20.092], [-14.838, 14.378, 20.092], [-14.113, 11.806, 20.095], [-13.39, 9.243, 20.092], [-12.799, 16.336, 20.032], [-16.887, 12.436, 20.073], [-16.127, 9.863, 20.091], [-15.328, 7.29, 20.061], [-8.834, 14.625, 22.308], [-8.088, 12.049, 22.308], [-7.342, 9.473, 22.308], [-6.597, 6.897, 22.308], [-11.598, 15.269, 22.308], [-10.852, 12.693, 22.308], [-10.106, 10.117, 22.308], [-9.361, 7.541, 22.308], [-14.362, 15.913, 22.308], [-13.616, 13.337, 22.308], [-12.87, 10.761, 22.308], [-12.124, 8.185, 22.308], [-16.38, 13.981, 22.308], [-15.634, 11.405, 22.308], [-14.888, 8.829, 22.308], [-9.682, 11.62, 24.554], [-8.936, 9.044, 24.554], [-8.41, 16.127, 24.554], [-7.664, 13.552, 24.554], [-12.446, 12.264, 24.554], [-11.7, 9.688, 24.554], [-10.955, 7.112, 24.554], [-10.428, 14.196, 24.554], [-15.21, 12.908, 24.554], [-14.464, 10.332, 24.554], [-13.718, 7.756, 24.554], [-13.192, 14.839, 24.554], [-6.918, 10.976, 24.554], [-16.482, 8.4, 24.554], [-15.956, 15.483, 24.554]]}, "structure_relaxed_by_DFT": {"cell_angstrom": [[-0.219, 9.66, 0.0], [-10.31, 0.0, 0.0], [0.0, 0.0, 30.054]], "elements": ["O", "O", "O", "O", "O", "O", "O", "O", "In", "In", "In", "In", "Ta", "Ta", "Ta", "Ta", "O", "O", "O", "O", "O", "O", "O", "O", "O", "O", "O", "O", "O", "O", "O", "O", "Ta", "Ta", "Ta", "Ta", "In", "In", "In", "In", "O", "O", "O", "O", "O", "O", "O", "O", "O", "O", "O", "O", "O", "O", "O", "O", "In", "In", "In", "In", "Ta", "Ta", "Ta", "Ta", "O", "O", "O", "O", "O", "O", "O", "O", "O", "O", "O", "O", "O", "O", "O", "O", "Ta", "Ta", "Ta", "Ta", "In", "In", "In", "In", "O", "O", "O", "O", "O", "O", "O", "O", "Pd", "Pd", "Pd", "Pd", "Pd", "Pd", "Pd", "Pd", "Pd", "Pd", "Pd", "Pd", "Pd", "Pd", "Pd", "Pd", "Pd", "Pd", "Pd", "Pd", "Pd", "Pd", "Pd", "Pd", "Pd", "Pd", "Pd", "Pd", "Pd", "Pd", "Pd", "Pd", "Pd", "Pd", "Pd", "Pd", "Pd", "Pd", "Pd", "Pd", "Pd", "Pd", "Pd", "Pd", "Pd", "Pd", "Pd", "Pd", "Pd", "Pd", "Pd", "Pd", "Pd", "Pd", "Pd", "Pd", "Pd", "Pd", "Pd", "Pd"], "positions_angstrom": [[-2.293, 1.256, 5.5], [-7.448, 1.256, 5.5], [-2.403, 6.086, 5.5], [-7.558, 6.086, 5.5], [-0.39, 3.577, 5.501], [-5.544, 3.577, 5.501], [-0.499, 8.406, 5.501], [-5.654, 8.406, 5.501], [-3.864, 0.001, 6.025], [-9.018, 0.001, 6.025], [-3.973, 4.831, 6.025], [-9.128, 4.831, 6.025], [-1.342, 2.416, 6.626], [-6.496, 2.416, 6.626], [-1.451, 7.246, 6.626], [-6.606, 7.246, 6.626], [-4.913, 1.354, 7.151], [-10.067, 1.354, 7.151], [-5.022, 6.184, 7.151], [-10.177, 6.184, 7.151], [-2.926, 3.478, 7.151], [-8.081, 3.478, 7.151], [-3.035, 8.308, 7.151], [-8.19, 8.308, 7.151], [-0.385, 3.458, 8.292], [-5.54, 3.458, 8.292], [-0.495, 8.288, 8.292], [-5.65, 8.288, 8.292], [-2.3, 1.372, 8.292], [-7.455, 1.372, 8.292], [-2.409, 6.202, 8.292], [-7.564, 6.202, 8.292], [-3.92, 2.414, 8.741], [-9.075, 2.414, 8.741], [-4.03, 7.244, 8.741], [-9.184, 7.244, 8.741], [-1.508, 9.659, 9.555], [-6.662, 9.659, 9.555], [-1.398, 4.83, 9.555], [-6.553, 4.83, 9.555], [-3.17, 3.668, 9.925], [-8.324, 3.668, 9.925], [-3.279, 8.497, 9.925], [-8.434, 8.497, 9.925], [-4.672, 1.162, 9.925], [-9.827, 1.162, 9.925], [-4.782, 5.992, 9.925], [-9.936, 5.992, 9.925], [-2.084, 1.168, 11.282], [-7.25, 1.161, 11.293], [-2.214, 5.985, 11.276], [-7.361, 5.997, 11.294], [-0.589, 3.669, 11.28], [-5.748, 3.656, 11.297], [-0.716, 8.489, 11.279], [-5.856, 8.495, 11.292], [-4.074, 9.657, 11.63], [-9.253, 9.66, 11.626], [-3.977, 4.817, 11.634], [-9.13, 4.834, 11.635], [-1.338, 2.422, 12.486], [-6.489, 2.395, 12.497], [-1.467, 7.236, 12.481], [-6.619, 7.258, 12.492], [-4.854, 1.362, 12.891], [-10.0, 1.392, 12.897], [-5.001, 6.177, 12.891], [-10.138, 6.213, 12.891], [-2.976, 3.442, 12.905], [-8.111, 3.469, 12.896], [-3.115, 8.256, 12.897], [-8.254, 8.292, 12.882], [-0.397, 3.506, 14.078], [-5.544, 3.438, 14.128], [-0.552, 8.324, 14.053], [-5.69, 8.276, 14.114], [-2.257, 1.331, 14.06], [-7.424, 1.361, 14.112], [-2.399, 6.14, 14.078], [-7.573, 6.209, 14.116], [-3.9, 2.379, 14.495], [-9.067, 2.435, 14.469], [-4.045, 7.194, 14.471], [-9.216, 7.274, 14.476], [-1.303, -0.009, 15.37], [-6.447, -0.016, 15.441], [-1.395, 4.822, 15.424], [-6.562, 4.828, 15.341], [-3.069, 3.494, 15.753], [-8.274, 3.645, 15.68], [-3.223, 8.35, 15.689], [-8.518, 8.54, 15.662], [-4.606, 1.109, 15.674], [-9.906, 1.291, 15.687], [-4.826, 5.988, 15.684], [-10.045, 6.159, 15.729], [-9.87, 11.426, 17.785], [-9.027, 8.876, 17.774], [-8.522, 15.983, 17.793], [-7.881, 13.393, 17.762], [-12.615, 12.147, 17.792], [-11.822, 9.572, 17.955], [-11.059, 6.978, 17.769], [-10.622, 14.02, 17.838], [-15.419, 12.826, 17.821], [-14.631, 10.283, 17.782], [-13.807, 7.739, 17.771], [-13.332, 14.787, 17.816], [-7.096, 10.862, 17.838], [-16.578, 8.304, 17.831], [-16.091, 15.404, 17.761], [-9.315, 13.06, 20.049], [-8.598, 10.484, 20.052], [-7.805, 7.912, 20.058], [-7.253, 15.01, 19.994], [-12.093, 13.743, 20.058], [-11.352, 11.179, 20.064], [-10.542, 8.55, 20.05], [-10.035, 15.638, 20.054], [-14.839, 14.374, 20.057], [-14.114, 11.813, 20.061], [-13.4, 9.246, 20.069], [-12.802, 16.332, 20.018], [-16.885, 12.444, 20.028], [-16.12, 9.867, 20.062], [-15.324, 7.285, 20.034], [-8.808, 14.645, 22.265], [-8.063, 12.069, 22.265], [-7.317, 9.493, 22.265], [-6.571, 6.917, 22.265], [-11.572, 15.289, 22.265], [-10.827, 12.713, 22.265], [-10.081, 10.137, 22.265], [-9.335, 7.561, 22.265], [-14.336, 15.933, 22.265], [-13.59, 13.357, 22.265], [-12.845, 10.781, 22.265], [-12.099, 8.205, 22.265], [-16.354, 14.001, 22.265], [-15.609, 11.425, 22.265], [-14.863, 8.849, 22.265], [-9.657, 11.64, 24.512], [-8.911, 9.064, 24.512], [-8.384, 16.148, 24.512], [-7.639, 13.572, 24.512], [-12.421, 12.284, 24.512], [-11.675, 9.708, 24.512], [-10.929, 7.132, 24.512], [-10.402, 14.216, 24.512], [-15.184, 12.928, 24.512], [-14.439, 10.352, 24.512], [-13.693, 7.776, 24.512], [-13.166, 14.86, 24.512], [-6.893, 10.996, 24.512], [-16.457, 8.42, 24.512], [-15.93, 15.504, 24.512]]}, "run_times": ["search of a film's placings with PET-MAD (156 atoms): 160 s on 16 vCPUs (AMD EPYC).", "r²SCAN+rVV10 relaxation of a slab, 5 runs (60 to 156 atoms): 43 to 804 s each on 16 vCPUs (AMD EPYC, Intel Xeon).", "r²SCAN+rVV10 levels of a slab (156 atoms): 197 s on 16 vCPUs (Intel Xeon)."]}